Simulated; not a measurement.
{"formula": "Ti4NbCo", "space_group": "C2/m", "property": "a calculation that gave no result", "of": {"calculation": "the spins' linear response", "settings": {"transition": "Curie", "functional": "r2SCAN"}}, "method": {"name": "the spins' linear response, for the crystal as relaxed in r²SCAN", "program": "dft"}, "notes": ["The remaining notes are on the crystal's structure and ground state.", "r²SCAN puts the magnetic metals Cr, Fe and Co too low in energy beside many of their compounds, so one that has been made can seem unstable, most of all where that element is among its competing phases.", "r²SCAN can give a metal moments that are too large, or that the real one lacks, and can choose the wrong order."], "caution": "The crystal's structure or ground state is in some doubt; see the notes after the results.", "structure": {"cell": {"a": 9.483, "b": 4.365, "c": 5.623, "beta": 124.59}, "sites": [["Ti", "4i", 0.3098, 0, 0.6722], ["Ti", "4i", 0.3482, 0, 0.1943], ["Nb", "2a", 0, 0, 0], ["Co", "2c", 0, 0, 0.5]], "relaxed_in": "r²SCAN", "starting_structure": "a calculated one from the Alexandria database"}, "ground_state": {"method": "r²SCAN", "program": "dft", "energy_above_hull_meV_per_atom": 92, "magnetic_order": "ferromagnetic", "kind_of_order_is_decided_in_this_method": false}, "notes_on_the_results": {"notes": ["The calculation in r²SCAN gave no ordering temperature. The response couldn't be completed, as happens where a moment dies on the finer mesh or the state is unstable, so there are no values.", "The remaining notes are on the crystal's structure and ground state.", "The magnetic order is undecided, since the lowest states are too close to rank with confidence."]}, "run_times": {"this_calculation": ["r²SCAN single point (6 atoms, 144 k-points, spin-polarised, light settings): 9 s on 4 vCPUs (Intel Xeon).", "r²SCAN single point with exchange couplings, stopped by an error (6 atoms, 972 k-points, spin-polarised): 92 s on 16 vCPUs (AMD EPYC).", "Together these used 25 vCPU-minutes."]}}